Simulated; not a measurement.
{"formula": "InGeAsS", "space_group": "P3m1", "property": "spin–orbit splittings at the band edges", "method": {"name": "r²SCAN with spin–orbit coupling", "program": "dft", "known_error": "In our tests on 11 semiconductors with no atom heavier than tellurium, r²SCAN's split-off energies were typically 5% under the measured ones (in Carrier and Wei, arXiv:cond-mat/0403409), while its gaps are usually too narrow, and its spin splittings have had only one test against measurement (Sakano et al., arXiv:1205.3005)."}, "notes": ["The bands, and so the gap, were made self-consistent with spin–orbit coupling, with no atom moved.", "Coordinates of k are in the reciprocal axes of the conventional cell."], "caution": "The crystal's structure or ground state is in some doubt; see the notes after the results.", "values": {"r²SCAN_gap_without_the_coupling_eV": 0.85, "r²SCAN_gap_with_the_coupling_eV": 0.83, "valence_top_at": "near k = (0.03, 0.03, 0.5)", "conduction_bottom_at": "near k = (0.01, 0, 0.5)", "valence_spin_splitting_meV": 44, "conduction_spin_splitting_meV": 16, "conduction_spin_splitting_coefficient_α_eV_Å": 0.62}, "structure": {"cell": {"a": 3.823, "c": 7.975}, "sites": [["In", "1a", 0, 0, 0], ["Ge", "1a", 0, 0, 0.329], ["As", "1b", "1/3", "2/3", 0.468], ["S", "1c", "2/3", "1/3", 0.8502]], "relaxed_in": "r²SCAN+rVV10", "starting_structure": "a calculated one from the Alexandria database"}, "ground_state": {"method": "r²SCAN+rVV10", "program": "dft", "energy_above_hull_meV_per_atom": 56, "magnetic_order": "none"}, "notes_on_the_results": {"notes": ["Without the coupling, neither edge is a threefold level that lies clear of the other bands, so no split-off energy is given.", "Spins at the valence edge: the band's two branches lie 44 meV apart. The edge lies 0.114 Å⁻¹ from A, where time reversal makes them meet, and 102 meV higher than the band there. That is more than the splitting, so the edge has been moved by something else, and no linear coefficient describes it. Close to A the band's branches part by 2αk, with α of 0.45 eV Å across [0 0 1] and next to nothing along it, which doesn't count as the edge's.", "Spins at the conduction edge: the band's two branches lie 16 meV apart. The edge lies 0.013 Å⁻¹ from A, where time reversal makes them meet, and 3.3 meV lower than the band there. Near A they part by 2αk, with a linear coefficient α of 0.62 eV Å across [0 0 1] and next to nothing along it. The spins circle round the point at right angles to k, in Rashba's pattern. Their component along any one axis makes up at most 50% of their squared length, with each direction of k weighted by its splitting squared. Rashba's pattern makes up 100% of the spins' squared length, with the same weights.", "The remaining notes are on the crystal's structure and ground state.", "At its size, the gap in r²SCAN+rVV10 is typically 20 to 40% too narrow, by our tests, and can be under half the real one."]}, "run_times": {"this_property": ["r²SCAN single point, 2 runs (4 atoms): 5 s (108 k-points) and 7 s (450 k-points) on 4 vCPUs (AMD EPYC).", "r²SCAN single point with band energies, 3 runs (4 atoms, 243 k-points): from 6 s (bands at 6 k-points) to 14 s (bands at 154 k-points) on 4 vCPUs (AMD EPYC), summing to 28 s.", "r²SCAN+SOC single point with band energies (4 atoms, 196 k-points, with a search for the band edges over many further k-points): 8 s on 16 vCPUs (AMD EPYC).", "Together these used 4.8 vCPU-minutes."]}}